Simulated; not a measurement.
{"formula": "C14H13O5P", "space_group": "P-1", "property": "refractive index and optical absorption", "method": {"name": "r²SCAN+rVV10 by independent particles, moved to HSE06's gap, without excitons, local fields, phonons or spin–orbit coupling", "program": "dft", "known_error": "In our tests on three crystals of molecules or rare-gas atoms the refractive index was 6 to 9% too high, partly because their relaxed cells are denser than the measured ones."}, "notes": ["Local fields, which are strong in a molecule or a molecular ion, would lower the index most along its bonds, and can halve the birefringence, though they hardly changed a carbonate's.", "The onsets rest on HSE06's gap, which is too narrow in such crystals, and leave out excitons, which lower a real edge and so take back much of that error, or reverse it. In our two tests, that gap lay 0.3 and 0.4 eV above the measured edge of absorption.", "Coordinates of k are in the reciprocal axes of the conventional cell.", "The remaining notes are on the crystal's structure and ground state.", "In a crystal of molecules, the gap in r²SCAN+rVV10 was typically 35 to 45% narrower than by G₀W₀ in our tests."], "structure": {"cell": {"a": 6.232, "b": 6.816, "c": 15.299, "alpha": 79.59, "beta": 84.3, "gamma": 80.43}, "sites": [["C", "2i", -0.0028, 0.1016, 0.103], ["C", "2i", 0.0873, 0.3914, 0.769], ["C", "2i", -0.0034, 0.4259, 0.2808], ["C", "2i", 0.0201, 0.7764, 0.2215], ["C", "2i", 0.0895, 0.0275, 0.824], ["C", "2i", 0.1327, 0.7197, 0.9332], ["C", "2i", 0.1883, 0.4073, 0.3234], ["C", "2i", 0.2142, 0.7559, 0.2627], ["C", "2i", 0.2179, 0.052, 0.0592], ["C", "2i", 0.303, 0.9689, 0.7904], ["C", "2i", 0.2719, 0.2128, 0.3815], ["C", "2i", 0.3438, 0.6655, 0.8989], ["C", "2i", 0.2969, 0.5744, 0.3136], ["C", "2i", 0.4295, 0.7916, 0.8271], ["H", "2i", 0.0885, 0.7032, 0.7132], ["H", "2i", 0.0678, 0.6264, 0.9912], ["H", "2i", 0.2371, 0.3786, 0.8015], ["H", "2i", 0.1938, 0.8936, 0.5333], ["H", "2i", 0.2042, 0.5124, 0.5221], ["H", "2i", 0.2151, 0.084, 0.3621], ["H", "2i", 0.3003, 0.8841, 0.2548], ["H", "2i", 0.3671, 0.0661, 0.7331], ["H", "2i", 0.4414, 0.5268, 0.928], ["H", "2i", 0.4261, 0.1539, 0.9686], ["H", "2i", 0.4458, 0.5629, 0.3467], ["H", "2i", 0.4496, 0.1823, 0.3799], ["H", "2i", 0.4048, 0.2489, 0.1998], ["P", "2i", 0.1682, 0.2175, 0.4951], ["O", "2i", 0.0781, 0.7338, 0.5016], ["O", "2i", 0.2509, 0.0093, 0.552], ["O", "2i", 0.2778, 0.3675, 0.5345], ["O", "2i", 0.2746, 0.1969, 0.996], ["O", "2i", 0.3385, 0.8906, 0.0791]], "relaxed_in": "r²SCAN+rVV10", "starting_structure": "a measured one from the Crystallography Open Database"}, "values": {"refractive_index_at_long_wavelengths": 1.77, "electronic_permittivity": 3.12, "refractive_index_at_589_nm": 1.82, "refractive_index_at_589_nm_by_polarisation": {"at 27° from c": 1.61, "at 25° from a": 1.83, "at 43° from b": 1.99}, "birefringence_at_long_wavelengths": 0.331, "birefringence_at_589_nm": 0.381, "abbe_number": 19, "onset_of_direct_absorption_at_1_per_μm_eV": 3.74, "onset_above_band_gap_eV": 0.02, "onset_of_direct_absorption_at_10_per_μm_eV": 4.33, "direct_absorption_at_589_nm_per_μm": 0, "efficiency_of_an_ideal_solar_cell_0.5_μm_thick_by_direct_absorption_percent": 0.4}, "ground_state": {"method": "r²SCAN+rVV10", "program": "dft", "energy_above_hull_meV_per_atom": 148, "magnetic_order": "none"}, "notes_on_the_results": {"notes": ["Every transition is moved up by 0.73 eV, which makes the least direct gap 3.74 eV, as in HSE06. That is also its band gap, to within 0.02 eV.", "The transition across r²SCAN+rVV10's least direct gap, at the zone-boundary point k = (0.5, 0, 0.5), is weak: its Kane energy 2|p|²/m is 0.49 eV, as a mean over polarisations. The first transition at that point whose mean Kane energy is 1 eV or more lies 1.10 eV higher.", "Some polarisation reaches 1 per μm at 3.74 eV, and at 4.40 eV all of them do, a spread of 0.65 eV. The first polarisation lies at 49° from c and the last at 27° from c, 76° apart.", "Up to 11 eV, the mean ε₂, smoothed by 0.1 eV, has 5 peaks, of which the lowest in energy and the most prominent are 0.67 at 3.9 eV, 4.7 at 5.1 eV, 3.6 at 5.5 eV and 3.9 at 6.0 eV.", "The remaining notes are on the crystal's structure and ground state.", "Its volume ends 7% smaller than in the measured structure from which it began. The calculation leaves out thermal and zero-point expansion."]}, "run_times": {"this_property": ["HSE06 single point with band energies (66 atoms, 18 k-points, bands at 6 k-points): 46 s on 32 vCPUs (Intel Xeon).", "r²SCAN+rVV10 single point with independent-particle optics (66 atoms, 32 k-points, 16-point k-mesh for the optics, 259 bands, k·p interpolation between the k-points): 40 s on 16 vCPUs (AMD EPYC).", "r²SCAN+rVV10 single point with independent-particle optics (66 atoms, 32 k-points, 1 k-point for the optics, 91 empty bands): 41 s on 16 vCPUs (AMD EPYC).", "Together these used 46 vCPU-minutes."]}}